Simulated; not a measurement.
{"formula": "AgZnGa5", "space_group": "C2/c", "property": "Bader charges", "method": {"name": "r²SCAN, with Bader's analysis of the density", "program": "our DFT code", "known_error": "In our tests on over 100 crystals, our DFT code's and VASP's mean charges of an element differed by 0.01 e in the median, and by about 0.3 e at most, in perchlorates, where our DFT code's match a calculation with all the electrons."}, "notes": ["Sites are numbered by element in the order of the structure's list, and are given only where an element's atoms differ by 0.05 e or more.", "A Bader charge is not an oxidation state: in a salt it's usually smaller, and in an alloy it also counts how the atoms share the space.", "Our own script averages the atoms' charges, and gives any maximum of the density on a bond between two like atoms of a non-metal or metalloid to those atoms.", "Electrons between the atoms, as in an electride, count as an atom's unless the density has a maximum there."], "caution": "The crystal's structure or ground state is in some doubt; see the notes after the results.", "values": {"mean_charges_e": {"Ag": -0.5, "Zn": 0.02, "Ga": 0.1}, "charges_of_unlike_sites_e": {"Ga1": 0.23, "Ga2": -0.01, "Ga3": 0.13}, "mean_basin_volumes_Å3": {"Ag": 20.0, "Zn": 16.1, "Ga": 18.0}}, "structure": {"cell": {"a": 4.923, "b": 15.789, "c": 6.489, "beta": 89.98}, "sites": [["Ag", "4e", 0, 0.0794, 0.25], ["Zn", "4e", 0, 0.3154, 0.25], ["Ga", "4e", 0, 0.6415, 0.25], ["Ga", "8f", 0.0076, 0.2002, 0.9526], ["Ga", "8f", 0.2047, 0.4572, 0.0954]], "relaxed_in": "r²SCAN", "starting_structure": "a calculated one from the Alexandria database"}, "ground_state": {"method": "r²SCAN", "program": "our DFT code", "energy_above_hull_meV_per_atom": 134, "magnetic_order": "none"}, "notes_on_the_results": {"notes": ["The remaining notes are on the crystal's structure and ground state.", "Started from a learned potential's guess instead, DFT relaxes the crystal into another form, with space group C2/c and 18.26 Å³ per atom, which is 31 meV per atom lower, and which the energy above the hull doesn't count."]}, "run_times": {"this_property": ["Our DFT code, r²SCAN single point with Bader charges (14 atoms, 384 k-points): 19 s on 16 vCPUs (AMD EPYC)."]}}